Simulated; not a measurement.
{"formula": "C14H12Fe2N2O6", "space_group": "P2_1/c", "property": "orbital make-up of the electronic states", "method": {"name": "r²SCAN+rVV10, with Löwdin's projections of the states", "program": "our DFT code", "known_error": "In our tests on 61 crystals, our DFT code and VASP agreed within 0.05 eV on a centre and 1 point on a share nine times in ten, but another choice of orbitals often changes a share by 10 to 60% of itself, and typically moves a centre by 0.1 eV, or by 0.3 for an early metal's d and 0.7 for a metal's p."}, "notes": ["Our DFT code projects the states on free atoms' orbitals, made orthogonal by Löwdin's method, and our own script averages over energy, so counts and shares are approximate.", "A shell's centre is the mean energy of the middle 80% of its filled states, over all its element's atoms, and its marks are the means around their 10% and 90% points. Its count includes its share of the bonds, so a formally empty shell has one too.", "Energies are from the valence-band top, and states are counted down to −12 eV. A shell may have gaps between its marks, so its centre is a mean and needn't be a level. Weight in a distant band can pull a mark far out, and the centre too.", "The shares of the highest filled and the lowest empty state are means over any states that are degenerate with them. Those within 0.3 eV can differ, since a flatter band nearby can outweigh that state.", "The rest of the states lies in shells that aren't named, such as most elements' outer s, or in no orbital, as between the atoms. Most metals' empty p shells aren't projected on, so their neighbours' counts and shares take in part of that weight.", "The remaining notes are on the crystal's structure and ground state.", "In a crystal of molecules, the gap in r²SCAN+rVV10 was typically 35 to 45% narrower than by G₀W₀ in our tests."], "caution": "Some of these results are doubtful; see the notes after them.", "structure": {"cell": {"a": 6.933, "b": 13.381, "c": 10.131, "beta": 124.08}, "sites": [["N", "4e", 0.0414, 0.0479, 0.4981], ["H", "4e", 0.0511, 0.669, 0.1455], ["H", "4e", 0.1753, 0.0099, 0.2643], ["H", "4e", 0.1911, 0.0511, 0.1051], ["H", "4e", 0.2362, 0.1362, 0.252], ["H", "4e", 0.4361, 0.5916, 0.3576], ["H", "4e", 0.3874, 0.552, 0.0436], ["Fe", "4e", 0.3382, 0.0883, 0.6999], ["C", "4e", 0.1079, 0.5972, 0.1292], ["C", "4e", 0.1619, 0.1429, 0.7579], ["C", "4e", 0.2688, 0.0593, 0.2326], ["C", "4e", 0.3427, 0.5616, 0.2379], ["C", "4e", 0.4175, 0.1732, 0.6051], ["C", "4e", 0.4028, 0.6153, 0.6177], ["C", "4e", 0.4745, 0.5384, 0.1706], ["O", "4e", 0.0409, 0.1754, 0.7913], ["O", "4e", 0.2302, 0.6352, 0.5005], ["O", "4e", 0.4839, 0.226, 0.5491]], "relaxed_in": "r²SCAN+rVV10", "starting_structure": "a measured one from the Crystallography Open Database"}, "values": {"filled_shells": {"N 2p": {"electrons_per_atom": 3.4, "centre_eV": -5.62, "lower_mark_eV": -10.2, "upper_mark_eV": -1.9}, "H 1s": {"electrons_per_atom": 0.7, "centre_eV": -5.48, "lower_mark_eV": -9.8, "upper_mark_eV": -2.7}, "Fe 3d": {"electrons_per_atom": 6.8, "centre_eV": -1.6, "lower_mark_eV": -6.0, "upper_mark_eV": -0.1}, "C 2p": {"electrons_per_atom": 2.6, "centre_eV": -5.17, "lower_mark_eV": -8.5, "upper_mark_eV": -1.4}, "O 2p": {"electrons_per_atom": 4.4, "centre_eV": -6.21, "lower_mark_eV": -8.9, "upper_mark_eV": -3.4}}, "shares_within_0.3_eV_of_the_valence_band_top_percent": {"Fe 3d": 44, "C 2p": 34, "O 2p": 8, "H 1s": 4, "N 2p": 3, "the rest": 8}, "shares_within_0.3_eV_of_the_conduction_band_bottom_percent": {"C 2p": 65, "N 2p": 15, "Fe 3d": 10, "O 2p": 2, "H 1s": 2, "the rest": 6}, "shares_of_the_highest_filled_state_percent": {"Fe 3d": 43, "C 2p": 32, "O 2p": 11, "N 2p": 8, "H 1s": 1, "the rest": 5}, "shares_of_the_lowest_empty_state_percent": {"C 2p": 65, "N 2p": 15, "Fe 3d": 9, "O 2p": 2, "H 1s": 2, "the rest": 5}}, "ground_state": {"method": "r²SCAN+rVV10", "program": "our DFT code", "energy_above_hull_meV_per_atom": 323, "magnetic_order": "none"}, "notes_on_the_results": {"notes": ["What a shell has below the lowest energy that is counted, as in the 2s bands of N, O and F, is left out, so its count can be short. That limit may run through a band here, so the marks and centres of N 2p may depend on it.", "The remaining notes are on the crystal's structure and ground state.", "Its volume ends 9% smaller and its cell's c ends 6% shorter than in the measured structure from which it began. The calculation leaves out thermal and zero-point expansion."]}, "run_times": {"this_property": ["Our DFT code, r²SCAN+rVV10 single point with density of states (72 atoms, 36 k-points, 280-point k-mesh for the density of states): 3.6 min on 16 vCPUs (Intel Xeon)."]}}